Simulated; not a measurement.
{"formula": "K2ZnPu3O12", "space_group": "P-1", "property": "orbital make-up of the electronic states", "method": {"name": "r²SCAN+U (U = 1 eV on Pu), with Löwdin's projections of the states", "program": "dft", "known_error": "We haven't tested it with a U on an f shell, and without a U another choice of orbitals often changes a share by 10 to 60% of itself, and typically moves a centre by 0.1 eV, or by 0.3 for an early metal's d and 0.7 for a metal's p."}, "notes": ["The DFT code projects the states on free atoms' orbitals, made orthogonal by Löwdin's method, and our own script averages over energy, so counts and shares are approximate.", "A shell's centre is the mean energy of the middle 80% of its filled states, over all its element's atoms, and its marks are the means around their 10% and 90% points. Its count includes its share of the bonds, so a formally empty shell has one too.", "What a shell has below the lowest energy that is counted, as in the 2s bands of N, O and F, is left out, so its count can be short.", "In our tests against measurement (in arXiv:1505.05245 and arXiv:2007.11150), r²SCAN put the d states of Zn and Cd 1.6 to 3.2 eV too high.", "Energies are from the valence-band top, and states are counted down to −12 eV, or −17 for K 3p and Zn 3d. A shell may have gaps between its marks, so its centre is a mean and needn't be a level. Weight in a distant band can pull a mark far out, and the centre too.", "The U lowers the filled states of the shell that it acts on and raises the empty ones, so these figures depend on its size.", "In reality the 5f states of Pu are much changed by spin–orbit coupling and by correlation, which are left out, so their figures are only a rough guide.", "The shares of the highest filled and the lowest empty state are means over any states that are degenerate with them. Those within 0.3 eV can differ, since a flatter band nearby can outweigh that state.", "The rest of the states lies in shells that aren't named, such as most elements' outer s, or in no orbital, as between the atoms. Most metals' empty p shells aren't projected on, so their neighbours' counts and shares take in part of that weight.", "The d shell of Pu is wide enough to take in part of the neighbours' states, so its weight in the filled states can be too high.", "The remaining notes are on the crystal's structure and ground state.", "With spin–orbit coupling a gap in r²SCAN+U is usually too narrow, so it needn't be nearer the real one than the gap without.", "r²SCAN+U can choose the wrong magnetic order, or give one to a crystal that really has none.", "With a U, an order of the f orbitals can distort a crystal far more than it really does."], "caution": "The crystal's structure or ground state is in some doubt; see the notes after the results.", "values": {"filled_shells": {"K 3p": {"electrons_per_atom": 6.0, "centre_eV": -12.58, "lower_mark_eV": -12.6, "upper_mark_eV": -12.5}, "Zn 3d": {"electrons_per_atom": 9.9, "centre_eV": -4.92, "lower_mark_eV": -5.8, "upper_mark_eV": -2.6}, "Pu 6d": {"electrons_per_atom": 1.6, "centre_eV": -3.58, "lower_mark_eV": -4.9, "upper_mark_eV": -2.2}, "Pu 5f": {"electrons_per_atom": 4.7, "centre_eV": -2.11, "lower_mark_eV": -3.6, "upper_mark_eV": -0.7}, "O 2p": {"electrons_per_atom": 4.5, "centre_eV": -2.57, "lower_mark_eV": -4.6, "upper_mark_eV": -0.7}}, "shares_within_0.3_eV_of_the_valence_band_top_percent": {"O 2p": 48, "Pu 5f": 46, "Zn 3d": 1, "Pu 6d": 1, "the rest": 4}, "shares_within_0.3_eV_of_the_conduction_band_bottom_percent": {"Pu 5f": 84, "O 2p": 12, "Pu 6d": 1, "the rest": 3}, "shares_of_the_highest_filled_state_percent": {"O 2p": 47, "Pu 5f": 47, "Zn 3d": 1, "the rest": 5}, "shares_of_the_lowest_empty_state_percent": {"Pu 5f": 86, "O 2p": 10, "the rest": 5}, "other_spins_edge_below_the_valence_band_top_eV": 0.33, "other_spins_edge_above_the_conduction_band_bottom_eV": 0.17, "top_and_bottom_have_opposite_spins": false}, "structure": {"cell": {"a": 7.322, "b": 7.345, "c": 7.354, "alpha": 65.18, "beta": 64.46, "gamma": 64.59}, "sites": [["K", "2i", 0.3179, 0.5018, 0.3289], ["Zn", "1a", 0, 0, 0], ["Pu", "1b", 0, 0, 0.5], ["Pu", "1c", 0, 0.5, 0], ["Pu", "1d", 0.5, 0, 0], ["O", "2i", 0.0487, 0.689, 0.6724], ["O", "2i", 0.0506, 0.6895, 0.0675], ["O", "2i", 0.0629, 0.0579, 0.6853], ["O", "2i", 0.3041, 0.3487, 0.9328], ["O", "2i", 0.3199, 0.9172, 0.3214], ["O", "2i", 0.3292, 0.9206, 0.945]], "relaxed_in": "r²SCAN+U (U = 1 eV on Pu)", "starting_structure": "a calculated one from the Alexandria database"}, "ground_state": {"method": "r²SCAN+U", "program": "dft", "energy_above_hull_meV_per_atom": 132, "magnetic_order": "ferrimagnetic"}, "notes_on_the_results": {"notes": ["The highest energy at which K 3p holds most of the states is −12.51 eV, and the next band begins 6.35 eV above that.", "The remaining notes are on the crystal's structure and ground state.", "The crystal's relaxation began in space group R-3m with 18 atoms in the primitive cell, and didn't keep that symmetry.", "The ground state's moments on plutonium are the spins alone, without the orbital moments that spin–orbit coupling brings. The real moments on plutonium, and their order, may be quite different, or they may vanish.", "The electrons with a U may settle in several states, and this is the lowest that a search found in this cell."]}, "run_times": {"this_property": ["r²SCAN+U single point with density of states (18 atoms, 4×4×4 k-mesh, 9×9×9 k-mesh for the density of states, spin-polarised): 12 min on 16 vCPUs (Intel Xeon)."]}}